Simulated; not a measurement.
{"formula": "CsK2In3F12", "space_group": "R-3m", "property": "Bader charges", "method": {"name": "r²SCAN, with Bader's analysis of the density", "program": "our DFT code", "known_error": "In our tests on over 100 crystals, our DFT code's and VASP's mean charges of an element differed by 0.01 e in the median, and by about 0.3 e at most, in perchlorates, where our DFT code's match a calculation with all the electrons."}, "notes": ["A Bader charge is not an oxidation state: in a salt it's usually smaller, and in an alloy it also counts how the atoms share the space.", "Our own script averages the atoms' charges, and gives any maximum of the density on a bond between two like atoms of a non-metal or metalloid to those atoms.", "The remaining notes are on the crystal's structure and ground state.", "The gap of a halide in r²SCAN is typically 25 to 35% too narrow, by our tests."], "values": {"mean_charges_e": {"Cs": 0.93, "K": 0.93, "In": 2.2, "F": -0.78}, "mean_basin_volumes_Å3": {"Cs": 32.4, "K": 22.4, "In": 11.2, "F": 17.4}}, "structure": {"cell": {"a": 7.98, "c": 19.029}, "sites": [["Cs", "3a", 0, 0, 0], ["K", "6c", 0, 0, 0.3615], ["In", "9d", 0.5, 0, 0.5], ["F", "18h", 0.1264, 0.8736, 0.1452], ["F", "18h", 0.1347, 0.8653, 0.73]], "relaxed_in": "r²SCAN", "starting_structure": "a calculated one from the Alexandria database"}, "ground_state": {"method": "r²SCAN", "program": "our DFT code", "energy_above_hull_meV_per_atom": 51, "magnetic_order": "none"}, "notes_on_the_results": {"notes": ["The basins leave out 9% of the cell, where the density is under 0.001 electrons per bohr³."]}, "run_times": {"this_property": ["Our DFT code, r²SCAN single point with Bader charges (18 atoms, 5×5×5 k-mesh): 15 s on 4 vCPUs (Intel Xeon)."]}}